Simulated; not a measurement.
{"formula": "Ag2BiTe3", "space_group": "Cmcm", "property": "electric field gradients and quadrupole couplings", "method": {"name": "r²SCAN+rVV10", "program": "dft", "known_error": "In our tests on 74 crystals, 83 quadrupole couplings of various elements lay typically 10% from the measured ones, and within 25% four times in five, though small ones can be far off."}, "notes": ["Spin–orbit coupling is left out, which can move the gradients at and beside Bi and Te. In our tests it moved some heavy elements' by next to nothing, and Bi's in Bi₂Se₃ by over half."], "caution": "Some of these results are doubtful; see the notes after them.", "values": {"sites": null}, "structure": {"cell": {"a": 6.02, "b": 18.041, "c": 6.087}, "sites": [["Ag", "4c", 0, 0.0782, 0.25], ["Ag", "4c", 0, 0.7533, 0.25], ["Bi", "4c", 0, 0.4102, 0.25], ["Te", "4c", 0, 0.243, 0.25], ["Te", "4c", 0, 0.5904, 0.25], ["Te", "4c", 0, 0.9164, 0.25]], "relaxed_in": "r²SCAN+rVV10", "starting_structure": "a calculated one from the Alexandria database"}, "ground_state": {"method": "r²SCAN+rVV10", "program": "dft", "energy_above_hull_meV_per_atom": 81, "magnetic_order": "none"}, "notes_on_the_results": {"notes": ["The gradients are for atoms at rest. Vzz is the tensor's principal value of largest size, in 10²¹ V/m², and η its asymmetry. C_Q is the size of eQVzz/h, for ²⁰⁹Bi, which has spin 9/2 and Q = −422 mb (arXiv:2503.19488). A site's number counts its element's sites in the structure's order. None is given as a value, since a gradient at Bi didn't settle.", "The gradient at Bi didn't settle, since its Vzz of about −4.93 changes by 2.38 on a coarser mesh of k-points.", "Vzz at other sites: Ag1 −0.47, Ag2 −0.67, Te1 +11.7, Te2 +17.6, Te3 +20.8.", "At another element's site that isn't called unsure, a coarser mesh of k-points may change the gradient by up to a quarter, or by 0.04 × 10²¹ V/m² where it is small.", "The remaining notes are on the crystal's structure and ground state.", "The crystal's relaxation began in space group Cc with 12 atoms in the primitive cell, and ended within 0.03 Å of the higher symmetry of space group Cmcm.", "Started from a learned potential's guess instead, DFT relaxes the crystal into another form, with space group C2/c and 27.29 Å³ per atom, which is 32 meV per atom lower, and which the energy above the hull doesn't count."]}, "run_times": {"this_property": ["r²SCAN+rVV10 single point with electric field gradients, 2 runs (12 atoms, 800 eV cutoff): 2.9 min (270 k-points) and 3.5 min (600 k-points) on 16 vCPUs (Intel Xeon)."]}}